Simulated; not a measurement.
{"formula": "SrCaSiS4", "space_group": "P2_1/m", "property": "Bader charges", "method": {"name": "r²SCAN, with Bader's analysis of the density", "program": "our DFT code", "known_error": "In our tests on over 100 crystals, our DFT code's and VASP's mean charges of an element differed by 0.01 e in the median, and by about 0.3 e at most, in perchlorates, where our DFT code's match a calculation with all the electrons."}, "notes": ["A Bader charge is not an oxidation state: in a salt it's usually smaller, and in an alloy it also counts how the atoms share the space.", "Our own script averages the atoms' charges, and gives any maximum of the density on a bond between two like atoms of a non-metal or metalloid to those atoms.", "The remaining notes are on the crystal's structure and ground state.", "The gap in r²SCAN is typically 20 to 30% too narrow, by our tests."], "structure": {"cell": {"a": 6.512, "b": 6.625, "c": 8.016, "beta": 107.67}, "sites": [["Sr", "2e", 0.2359, 0.25, 0.4332], ["Ca", "2e", 0.2757, 0.25, 0.9479], ["Si", "2e", 0.7278, 0.25, 0.8103], ["S", "2e", 0.9121, 0.25, 0.0754], ["S", "2e", 0.9187, 0.25, 0.6375], ["S", "4f", 0.4888, 0.502, 0.2447]], "relaxed_in": "r²SCAN", "starting_structure": "a calculated one from the Alexandria database"}, "values": {"mean_charges_e": {"Sr": 1.59, "Ca": 1.55, "Si": 2.72, "S": -1.47}, "mean_basin_volumes_Å3": {"Sr": 19.2, "Ca": 13.7, "Si": 5.3, "S": 31.6}}, "ground_state": {"method": "r²SCAN", "program": "our DFT code", "energy_above_hull_meV_per_atom": 11, "magnetic_order": "none"}, "run_times": {"this_property": ["Our DFT code, r²SCAN single point with Bader charges (14 atoms, 120 k-points): 29 s on 4 vCPUs (AMD EPYC)."]}}